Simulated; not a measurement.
{"formula": "Pd2Br5Cl", "space_group": "Amm2", "property": "band gap", "method": {"name": "HSE06, without phonons or spin–orbit coupling", "program": "dft", "known_error": "In our tests HSE06 and r²SCAN disagreed on which magnets are half-metals, as on Co₂MnSi and Co₂FeSi, and we have no test of one spin's gap against measurement."}, "notes": ["HSE06 exaggerates a metal's splitting of the spins, and can make a half-metal of one that really has no such gap, or no moments.", "The calculation keeps the crystal's symmetry, so it could miss a gap that needs orbitals or charges to order, or atoms to pair.", "Spin–orbit coupling, which is left out, can open a gap in a partly filled 4d or 5d shell.", "The remaining notes are on the crystal's structure and ground state.", "Without a U, r²SCAN+rVV10 can turn an insulating oxide or halide with moments into a metal.", "r²SCAN+rVV10 can give a metal moments that are too large, or that the real one lacks, and can choose the wrong order."], "caution": "The crystal's structure or ground state is in some doubt; see the notes after the results.", "structure": {"cell": {"a": 6.157, "b": 10.964, "c": 6.267}, "sites": [["Pd", "4c", 0.2507, 0, 0], ["Br", "2a", 0, 0, 0.3193], ["Br", "4d", 0, 0.1595, 0.8347], ["Br", "4e", 0.5, 0.16, 0.1659], ["Cl", "2b", 0.5, 0, 0.6989]], "relaxed_in": "r²SCAN+rVV10", "starting_structure": "a calculated one from the Open Quantum Materials Database"}, "values": {"band_gap_eV": 0.0, "gap_of_one_spin_eV": 1.87, "sizes_of_the_largest_moments_within_atomic_spheres_μB": {"Pd": 0.57, "Br": 0.12, "Cl": 0.12}}, "ground_state": {"method": "r²SCAN+rVV10", "program": "dft", "energy_above_hull_meV_per_atom": 65, "band_gap_eV": 0.0, "magnetic_order": "ferromagnetic", "kind_of_order_is_decided_in_this_method": false}, "notes_on_the_results": {"notes": ["It is a half-metal in HSE06: the minority spin has a gap of 1.87 eV, with the Fermi level about 1.3 eV above the gap's lower edge.", "In r²SCAN+rVV10 it is a half-metal too.", "The remaining notes are on the crystal's structure and ground state.", "The magnetic order is undecided, since the lowest states are too close to rank with confidence."]}, "run_times": {"this_property": ["HSE06 single point with band energies, 2 runs (8 atoms, 90 k-points, bands at 10 k-points, spin-polarised): 65 to 89 s each on 16 vCPUs (Intel Xeon).", "PBEsol+U single point, 6 runs (8 atoms, 3×3×3 k-mesh, spin-polarised): 8 to 18 s each on 4 vCPUs (Intel Xeon), summing to 82 s.", "PBEsol+U search for the lowest filling of the orbitals (8 atoms, 3×3×3 k-mesh, spin-polarised, light settings): 78 s on 4 vCPUs (Intel Xeon).", "Together these used 52 vCPU-minutes."]}}